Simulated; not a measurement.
{"title": "Co-reactant's ligand exchange, on AlN(10-10), with one NH₂ on each top Al and one H on each top N: first AlMe₃ monomer binds at N–H and loses Me as CH₄; and in this step NH₃ replaces the grafted group's Me with NH₂, releasing CH₄, helped by one NH₃ from the gas, which passes the proton on", "sort": "co-reactant's ligand exchange", "process": "Steps of this sort occur in a co-reactant's half-cycle of atomic layer deposition. These molecules and this surface are one of many combinations that were calculated for comparison, and need not be a working process.", "equation": "N–AlMe₂* + NH₃ + NH₃ → N–AlMe(NH₂)* + CH₄ + NH₃", "notation": "A star marks what is bound to the surface. The atoms before a grafted atom count the surface's hydrogens that its ligands have taken, and it may be bonded to more. Me is methyl. Energies from the gas include the helping molecule's own adsorption.", "surface": "AlN(10-10), with one NH₂ on each top Al and one H on each top N, carrying the product of N–H* + AlMe₃ → N–AlMe₂* + CH₄. Its Al atom is bonded to one N and one NH₂ of the face's own", "molecules": ["AlMe₃, trimethylaluminium (TMA)", "NH₃, ammonia", "CH₄, methane"], "series": [{"series": "on several surfaces: first AlMe₃ monomer binds at X–H and loses Me as CH₄; and in this step NH₃ replaces the grafted group's Me with NH₂, releasing CH₄, helped by one NH₃ from the gas, which passes the proton on", "what_changes": "the surface", "here": "AlN(10-10), with one NH₂ on each top Al and one H on each top N"}, {"series": "on AlN(10-10), with one NH₂ on each top Al and one H on each top N: first AlL₃ binds at N–H and loses L as HL; and in this step NH₃ replaces the grafted group's L with NH₂, releasing HL, helped by one NH₃ from the gas, which passes the proton on", "what_changes": "the ligand L", "here": "Me"}, {"series": "on AlN(10-10), with one NH₂ on each top Al and one H on each top N: first a precursor of Al binds at N–H and loses Me as CH₄; and in this step NH₃ replaces the grafted group's Me with NH₂, releasing CH₄, helped by one NH₃ from the gas, which passes the proton on", "what_changes": "the rest of the precursor", "here": "AlMe₃ monomer"}, {"series": "on AlN(10-10), with one NH₂ on each top Al and one H on each top N: first AlMe₃ monomer binds at N–H and loses Me as CH₄; and in this step NH₃ replaces the grafted group's Me with NH₂, releasing CH₄, with or without a helper, whose own adsorption counts in energies from the gas", "what_changes": "the helping molecule", "here": "one NH₃ from the gas, which passes the proton on"}], "method": {"slab": "The slab was cut from the bulk crystal, with 4 bilayers and the same ending on its back. That and the lowest 2 bilayers are held. The best arrangements from annealing with the learned potential PET-MAD-S were at most 0.01 eV lower in DFT. The cell has r²SCAN+rVV10's own lattice constants. For this record DFT relaxed all but the 72 held atoms of the slab's 152 (Al₄₉C₂H₄₁N₆₀), in a periodic cell of 10.56 by 9.95 Å at 118° (0.93 nm²) that is 32.5 Å high.", "dft": "Plane-wave PAW DFT in our DFT code, with a cutoff of 510 eV (around which the plane waves fade out), the Γ point alone, Gaussian smearing of 0.01 eV and a dipole correction. Each gas is one molecule in a box, at the same cutoff. Structures were converged on r²SCAN+rVV10's own forces, to 0.03 eV/Å unless a doubt says otherwise, by our optimiser, in which a learned potential only chooses the next point. Each energy is then a single point with a search for lower electronic states, magnetic ones included. The values in HSE06-D3(BJ), rev-vdW-DF2, RPBE and ωB97M-V are such single points on r²SCAN+rVV10's structures, and not those methods' own minima or saddles. RPBE has no dispersion term, so can put a state that dispersion binds, as it does a large adsorbed molecule, far too high.", "search": "Paths were searched with the potential PET-MAD (PET-MAD-S 1.6, learned from r²SCAN without spin), with D3(BJ) added. From 2 choices of reacting atoms it relaxed 216 poses with the bonds half made, tried to climb from 29 of them to saddles, and drove the bonds from 20 other starts, and found 16 paths, repeats included. A second learned potential made 150 further searches for saddles and relaxed 200 poses of the adsorbed gas. The path that is given began as the second potential's proposal. 6 of the lowest paths were then tried in DFT. The record gives one that runs downhill from the gas if there is one, and otherwise the lowest, preferring those without side reactions. Each saddle has a negative curvature in DFT, and was followed down on both sides. A lower path, or another reaction altogether, may exist. Any barrier between the gas and the path's start wasn't searched for in DFT.", "zero_point_terms": "They are harmonic, from the vibrations of 16 atoms at and around the reacting bonds, with all the others held. Each is for r²SCAN+rVV10's own states, and needn't suit a method whose value is between others.", "warnings": "The optimiser's points go through the program's interface for dynamics, which can warn of a trajectory's energy whenever the search jumps to an unrelated structure. A real change of electronic state at a given structure shows against its single point, and is then listed as a doubt."}, "known_errors": ["This sort of step missed our check against measurements. Against 4 measured apparent activation energies, of silanes with silica's OH and of water with Al–CH₃, with zero-point terms added, r²SCAN+rVV10 was off by 0.27 eV on average (31% of their mean size), and too low in 2. On the same structures the error was 0.26 eV (30%) in HSE06-D3(BJ), 0.28 eV (33%) in rev-vdW-DF2, 0.48 eV (56%) in RPBE. Of 5 differences over 0.3 eV between those cases, r²SCAN+rVV10 had the right sign in 3, and was off by 0.45 eV (55%) on average. One reference was measured in supercritical CO₂, and one is our slope through two measured rates. No barrier of a metal precursor, or on a nitride, was checked. As a rough test of energies, one molecule's ligand exchanges in r²SCAN+rVV10 released this share of a whole cycle's measured heat, which includes the film's condensation: 72% for Al₂O₃.", "In 97 random steps of this kind, searched with one potential, a second search with twice the tries found a path more than 0.1 eV lower, or one with no barrier, in 16, where barriers averaged 0.9 eV. Three slower ones hadn't ended, and neither search can find a mechanism that wasn't among its routes.", "On our structures, mostly of non-metals, VASP's single points repeated 133 of r²SCAN+rVV10's barriers to 0.008 eV on average (1% of their mean size), and 159 reaction energies to 0.012 eV (1%). A finer k-mesh moved such values by under 0.01 eV on average (under 1%), and by 0.17 eV at most.", "Energies are electronic ones, extrapolated to no smearing, with no zero-point, thermal or entropy terms and no spin–orbit coupling. They hold for this slab and coverage, and the slab's size wasn't varied for this case."], "doubts": ["Some of these results are doubtful; see the notes after them."], "reacting_bonds": {"site_and_mechanism": "at the grafted Al, with NH₃ passing the proton on", "bonds_to_form": ["H154–N157", "H158–C149", "Al144–N153"], "bonds_to_break": ["N157–H158", "N153–H154", "Al144–C149"]}, "outcome": "One saddle was found on the path.", "values": [{"quantity": "barrier", "definition": "The energy of the saddle less that of the adsorbed complex. The path itself starts 0.50 eV above the latter, and no barrier between those two was calculated.", "eV": {"r²SCAN+rVV10": 1.98, "HSE06-D3(BJ)": 2.16, "rev-vdW-DF2": 1.9, "RPBE": 1.49, "ωB97M-V": 2.26}, "agreement": "The slab's 4 methods with dispersion span 0.36 eV, or 18% of r²SCAN+rVV10's value.", "zero_point_term_to_add_eV": {"r²SCAN+rVV10": -0.09}}, {"quantity": "saddle's energy from the gas", "definition": "The energy of the saddle less that of the reactants apart. It's negative where the saddle lies below the gas's level.", "eV": {"r²SCAN+rVV10": 1.18, "HSE06-D3(BJ)": 1.36, "rev-vdW-DF2": 1.19, "RPBE": 1.49, "ωB97M-V": 1.49}, "agreement": "The slab's 4 methods with dispersion agree on the sign, and span 0.31 eV, or 26% of r²SCAN+rVV10's value. RPBE, without dispersion, has the same sign as r²SCAN+rVV10.", "zero_point_term_to_add_eV": {"r²SCAN+rVV10": 0.07}}, {"quantity": "reverse barrier", "definition": "The energy of the saddle less that of the path's end.", "eV": {"r²SCAN+rVV10": 2.53, "HSE06-D3(BJ)": 2.62, "rev-vdW-DF2": 2.48, "RPBE": 2.44, "ωB97M-V": 2.73}, "agreement": "The slab's 4 methods with dispersion span 0.25 eV, or 10% of r²SCAN+rVV10's value.", "zero_point_term_to_add_eV": {"r²SCAN+rVV10": -0.06}}, {"quantity": "adsorption energy", "definition": "The energy of the adsorbed complex less that of the reactants apart. It's negative where the gas binds, before it reacts. Only places near the reacting sites were searched.", "eV": {"r²SCAN+rVV10": -0.8, "HSE06-D3(BJ)": -0.8, "rev-vdW-DF2": -0.71, "RPBE": 0.0, "ωB97M-V": -0.77}, "agreement": "The slab's 4 methods with dispersion agree on the sign, and span 0.09 eV, or 11% of r²SCAN+rVV10's value.", "zero_point_term_to_add_eV": {"r²SCAN+rVV10": 0.16}}, {"quantity": "reaction energy", "definition": "The energy of the products apart less that of the reactants apart. It's negative where the step releases energy. The surface after was relaxed from this path's end, and may not be in its lowest form.", "eV": {"r²SCAN+rVV10": -0.62, "HSE06-D3(BJ)": -0.52, "rev-vdW-DF2": -0.66, "RPBE": -1.05, "ωB97M-V": -0.52}, "agreement": "The slab's 4 methods with dispersion agree on the sign, and span 0.14 eV, or 23% of r²SCAN+rVV10's value. RPBE, without dispersion, has the same sign as r²SCAN+rVV10.", "zero_point_term_to_add_eV": {"r²SCAN+rVV10": 0.01}}, {"quantity": "reaction energy to the lowest product found", "definition": "The same equation's energy, to the lowest product of a separate search over sites and conformers, which a learned potential proposed and DFT relaxed. No path to that product was calculated. This case's series take this value. Its route or site, before it relaxed: at the grafted Al, with NH₃ passing the proton on. In it Al144 is bonded to N153, N94, N103 and C145; N153 is bonded to H155, H156 and Al144.", "eV": {"r²SCAN+rVV10": -1.16, "HSE06-D3(BJ)": -1.1, "rev-vdW-DF2": -1.11, "RPBE": -1.06, "ωB97M-V": -1.1}, "agreement": "The slab's 4 methods with dispersion agree on the sign, and span 0.06 eV, or 5% of r²SCAN+rVV10's value. RPBE, without dispersion, has the same sign as r²SCAN+rVV10."}, {"quantity": "reaction energy before anything leaves", "definition": "The energy of the path's end less that of the reactants apart.", "eV": {"r²SCAN+rVV10": -1.35, "HSE06-D3(BJ)": -1.25, "rev-vdW-DF2": -1.29, "RPBE": -0.95, "ωB97M-V": -1.24}, "agreement": "The slab's 4 methods with dispersion agree on the sign, and span 0.11 eV, or 8% of r²SCAN+rVV10's value. RPBE, without dispersion, has the same sign as r²SCAN+rVV10.", "zero_point_term_to_add_eV": {"r²SCAN+rVV10": 0.13}}, {"quantity": "desorption energy of what leaves", "definition": "The energy of the products apart less that of the path's end. It includes the surface's relaxation afterwards, and no barrier to it was searched for.", "eV": {"r²SCAN+rVV10": 0.73, "HSE06-D3(BJ)": 0.73, "rev-vdW-DF2": 0.64, "RPBE": -0.1, "ωB97M-V": 0.72}, "agreement": "The slab's 4 methods with dispersion agree on the sign, and span 0.09 eV, or 12% of r²SCAN+rVV10's value. RPBE, without dispersion, has the opposite sign to r²SCAN+rVV10.", "zero_point_term_to_add_eV": {"r²SCAN+rVV10": -0.12}}], "rate_constants": {"about": "log₁₀ of rates in s⁻¹ over one saddle at one site, by harmonic transition-state theory. Each takes its method's energies, and r²SCAN+rVV10's quantum vibrations of the atoms that the zero-point terms cover, with those under 50 cm⁻¹ raised to that. The spread is that of the methods with dispersion. It isn't the whole error, since tunnelling, other paths, anharmonic motion and the other atoms' entropy are left out. None is given where a barrier is too low for the theory, or from a molecule that the method binds by under 3kT. They haven't been checked against measurements, and aren't rates of growth or etching.", "tables": [{"of": "From the adsorbed complex over the saddle. The molecule can desorb instead, so this doesn't rank gases by how readily they react.", "rates": [{"celsius": 100, "log10_per_second": {"r²SCAN+rVV10": -14.1, "HSE06-D3(BJ)": -16.6, "rev-vdW-DF2": -13.0, "RPBE": null, "ωB97M-V": -17.8}, "spread_in_decades": 4.8}, {"celsius": 200, "log10_per_second": {"r²SCAN+rVV10": -8.8, "HSE06-D3(BJ)": -10.8, "rev-vdW-DF2": -7.9, "RPBE": null, "ωB97M-V": -11.8}, "spread_in_decades": 3.9}, {"celsius": 300, "log10_per_second": {"r²SCAN+rVV10": -5.4, "HSE06-D3(BJ)": -7.0, "rev-vdW-DF2": -4.7, "RPBE": null, "ωB97M-V": -7.8}, "spread_in_decades": 3.1}, {"celsius": 400, "log10_per_second": {"r²SCAN+rVV10": -3.0, "HSE06-D3(BJ)": -4.3, "rev-vdW-DF2": -2.4, "RPBE": null, "ωB97M-V": -5.0}, "spread_in_decades": 2.6}]}, {"of": "Backwards from the path's end over the saddle. The molecule can desorb instead, so this doesn't rank gases by how readily they react.", "rates": [{"celsius": 100, "log10_per_second": {"r²SCAN+rVV10": -22.5, "HSE06-D3(BJ)": -23.7, "rev-vdW-DF2": -21.9, "RPBE": null, "ωB97M-V": -25.2}, "spread_in_decades": 3.3}, {"celsius": 200, "log10_per_second": {"r²SCAN+rVV10": -15.7, "HSE06-D3(BJ)": -16.6, "rev-vdW-DF2": -15.2, "RPBE": null, "ωB97M-V": -17.8}, "spread_in_decades": 2.6}, {"celsius": 300, "log10_per_second": {"r²SCAN+rVV10": -11.2, "HSE06-D3(BJ)": -12.0, "rev-vdW-DF2": -10.8, "RPBE": null, "ωB97M-V": -13.0}, "spread_in_decades": 2.2}, {"celsius": 400, "log10_per_second": {"r²SCAN+rVV10": -8.1, "HSE06-D3(BJ)": -8.8, "rev-vdW-DF2": -7.7, "RPBE": null, "ωB97M-V": -9.6}, "spread_in_decades": 1.9}]}]}, "states": {"about": "All of these are r²SCAN+rVV10's, unless a key names another method. An atom's number is its place in the cell, and a bonded neighbour is any atom within about 1.3 times the sum of the covalent radii, which at a saddle can be a mere contact. Energies count from the surface before the step, with any arriving gas far away. An imaginary wavenumber is from DFT's curvature along a direction that the optimiser's model gave, so its size is a lower limit. Stiff vibrations are the harmonic ones above 1300 cm⁻¹, of the atoms around the reacting bonds alone. A slab's gap and edges are those of the whole thin slab at its k-points, surface states and underside included, so they aren't the material's own. Where a molecule has no bound empty level, its LUMO is a state of its box. The dipole is the whole cell's, and is positive where its positive end is on top.", "in_order": [{"state": "the surface before the step", "is": "a minimum", "lengths_Å": {"Al144–C149": 2.0}, "stiff_vibrations_per_cm": [1456, 1473, 2983, 3044, 3065], "bonded_neighbours_Å": {"Al144": "N94 1.94, N103 1.95, C149 2.00, C145 2.00", "C149": "H151 1.09, H150 1.10, H152 1.10, Al144 2.00"}, "bader_charges_e": {"Al144": 2.44, "C149": -0.67}, "gap_eV": {"r²SCAN+rVV10": 4.18, "HSE06-D3(BJ)": 4.95}, "band_edges_from_the_vacuum_eV": {"r²SCAN+rVV10": {"highest_filled": -5.53, "lowest_empty": -1.35}, "HSE06-D3(BJ)": {"highest_filled": -6.18, "lowest_empty": -1.23}}, "dipole_e_Å": -0.13}, {"state": "the first arriving gas", "is": "a molecule of NH₃", "lengths_Å": {"N153–H154": 1.01}, "stiff_vibrations_per_cm": [1669, 1671, 3472, 3592, 3593], "bonded_neighbours_Å": {"N153": "H155 1.01, H154 1.01, H156 1.01", "H154": "N153 1.01"}, "bader_charges_e": {"N153": -1.05, "H154": 0.35}, "homo_lumo_gap_eV": {"r²SCAN+rVV10": 6.23, "HSE06-D3(BJ)": 6.76}}, {"state": "the second arriving gas", "is": "a molecule of NH₃", "lengths_Å": {"N157–H158": 1.01}, "stiff_vibrations_per_cm": [1669, 1671, 3472, 3592, 3593], "bonded_neighbours_Å": {"N157": "H159 1.01, H158 1.01, H160 1.01", "H158": "N157 1.01"}, "bader_charges_e": {"N157": -1.05, "H158": 0.35}, "homo_lumo_gap_eV": {"r²SCAN+rVV10": 6.23, "HSE06-D3(BJ)": 6.76}}, {"state": "the adsorbed complex", "is": "a minimum off the path, the lowest that was found with the gas whole, which may lie at another site", "energy_eV": -0.8, "lengths_Å": {"H154–N157": 3.64, "N157–H158": 1.01, "N153–H154": 1.01, "N153–H111": 2.16, "H159–N100": 2.22}, "bonded_neighbours_Å": {"N100": "H102 1.01, H101 1.02, Al86 1.84", "H111": "N109 1.02", "N153": "H154 1.01, H155 1.02, H156 1.02", "H154": "N153 1.01", "N157": "H158 1.01, H160 1.01, H159 1.02", "H158": "N157 1.01", "H159": "N157 1.02"}, "bader_charges_e": {"N100": -1.57, "H111": 0.4, "N153": -1.14, "H154": 0.35, "N157": -1.12, "H158": 0.35, "H159": 0.4, "sum over the atoms from the gas": -0.01}, "gap_eV": {"r²SCAN+rVV10": 4.1, "HSE06-D3(BJ)": 4.88}, "dipole_e_Å": -0.05}, {"state": "the path's start", "is": "a minimum", "energy_eV": -0.31, "lengths_Å": {"H154–N157": 2.01, "H158–C149": 4.81, "Al144–N153": 2.09, "N157–H158": 1.01, "N153–H154": 1.03, "Al144–C149": 1.99}, "other_bonds_since_the_reactants": "N109–Al144 formed, and N94–Al144 parted"}, {"state": "the saddle", "is": "a saddle", "energy_eV": 1.18, "lengths_Å": {"H154–N157": 1.06, "H158–C149": 1.53, "Al144–N153": 1.87, "N157–H158": 1.22, "N153–H154": 1.87, "Al144–C149": 2.24}, "angles_deg": {"H158–N157–H154": 97, "N153–H154–N157": 148, "N157–H158–C149": 175, "Al144–C149–H158": 74, "H154–N153–Al144": 92, "C149–Al144–N153": 121}, "imaginary_wavenumber_per_cm": 824, "bonded_neighbours_Å": {"Al144": "N153 1.87, N103 1.98, N109 2.13, C145 2.02, C149 2.24", "C149": "H150 1.09, H152 1.10, H151 1.10, Al144 2.24", "N153": "H156 1.01, H155 1.02, Al144 1.87", "H154": "N157 1.06", "N157": "H160 1.01, H159 1.02, H154 1.06, H158 1.22", "H158": "N157 1.22"}, "bader_charges_e": {"Al144": 2.49, "C149": -0.56, "N153": -1.51, "H154": 0.49, "N157": -1.16, "H158": 0.45}, "gap_eV": {"r²SCAN+rVV10": 3.53, "HSE06-D3(BJ)": 4.23}, "dipole_e_Å": 0.14, "other_bonds_since_the_reactants": "N109–Al144 formed, and N94–Al144 parted"}, {"state": "the path's end", "is": "a minimum", "energy_eV": -1.35, "lengths_Å": {"H154–N157": 1.02, "H158–C149": 1.09, "Al144–N153": 1.83, "N157–H158": 3.87, "N153–H154": 3.14, "Al144–C149": 4.52}, "bonded_neighbours_Å": {"Al144": "N153 1.83, N103 1.90, N109 1.95, C145 1.97", "C149": "H152 1.09, H158 1.09, H150 1.09, H151 1.09", "N153": "H156 1.01, H155 1.01, Al144 1.83", "H154": "N157 1.02", "N157": "H159 1.01, H160 1.01, H154 1.02", "H158": "C149 1.09"}, "bader_charges_e": {"Al144": 2.48, "C149": 0.01, "N153": -1.53, "H154": 0.41, "N157": -1.12, "H158": 0.01}, "gap_eV": {"r²SCAN+rVV10": 3.75, "HSE06-D3(BJ)": 4.4}, "dipole_e_Å": 0.19, "other_bonds_since_the_reactants": "N109–Al144 formed, and N94–Al144 parted"}, {"state": "the surface after the step", "is": "a minimum", "lengths_Å": {"Al144–N153": 1.83}, "stiff_vibrations_per_cm": [1591, 3472, 3572], "bonded_neighbours_Å": {"Al144": "N153 1.83, N103 1.90, N109 1.97, C145 1.96", "N153": "H156 1.01, H155 1.02, Al144 1.83"}, "bader_charges_e": {"Al144": 2.48, "N153": -1.55}, "gap_eV": {"r²SCAN+rVV10": 3.69, "HSE06-D3(BJ)": 4.44}, "band_edges_from_the_vacuum_eV": {"r²SCAN+rVV10": {"highest_filled": -5.13, "lowest_empty": -1.44}, "HSE06-D3(BJ)": {"highest_filled": -5.75, "lowest_empty": -1.31}}, "dipole_e_Å": 0.04, "other_bonds_since_the_reactants": "N109–Al144 formed, and N94–Al144 parted"}, {"state": "the first leaving gas", "is": "a molecule of CH₄", "lengths_Å": {"H158–C149": 1.09}, "bonded_neighbours_Å": {"C149": "H150 1.09, H158 1.09, H152 1.09, H151 1.09", "H158": "C149 1.09"}, "bader_charges_e": {"C149": 0.02, "H158": 0.0}, "homo_lumo_gap_eV": {"r²SCAN+rVV10": 9.74, "HSE06-D3(BJ)": 10.18}}, {"state": "the second leaving gas", "is": "a molecule of NH₃", "lengths_Å": {"H154–N157": 1.01}, "stiff_vibrations_per_cm": [1669, 1670, 3472, 3591, 3592], "bonded_neighbours_Å": {"H154": "N157 1.01", "N157": "H160 1.01, H159 1.01, H154 1.01"}, "bader_charges_e": {"H154": 0.35, "N157": -1.05}, "homo_lumo_gap_eV": {"r²SCAN+rVV10": 6.23, "HSE06-D3(BJ)": 6.76}}]}, "structures": {"about": "Positions in Å of the reacting groups and the atoms that hold them, with the vacuum along +z. The slab is periodic in its plane, so two bonded atoms may be printed a cell apart. The minima and saddles are r²SCAN+rVV10's.", "the path's start": "N103 0.99 8.26 19.29; N109 3.25 9.87 19.37; Al144 1.53 9.68 20.60; C145 -0.46 9.97 21.00; C149 2.43 8.77 22.13; H150 1.93 8.98 23.09; H151 2.43 7.68 22.03; H152 3.47 9.07 22.27; N153 1.92 11.67 21.10; H154 2.89 11.98 21.28; H155 1.56 12.38 20.44; H156 1.40 11.81 21.96; N157 4.70 12.85 21.32; H158 5.14 12.74 22.23; H159 5.30 12.37 20.64; H160 4.75 13.84 21.09", "the saddle": "N103 1.03 8.31 19.30; N109 3.41 9.85 19.30; Al144 1.86 9.42 20.70; C145 0.62 8.82 22.17; C149 3.56 8.42 21.77; H150 3.39 8.16 22.81; H151 3.09 7.59 21.20; H152 4.63 8.29 21.55; N153 1.57 11.26 20.88; H154 3.20 11.51 21.74; H155 1.66 12.01 20.20; H156 0.81 11.51 21.50; N157 4.13 11.10 22.03; H158 3.83 9.92 21.88; H159 4.87 11.39 21.39; H160 4.37 11.33 22.98", "the path's end": "N103 0.96 8.18 19.24; N109 3.40 9.92 19.37; Al144 1.85 9.37 20.42; C145 2.39 8.42 22.06; C149 6.14 8.55 21.60; H150 6.30 7.75 22.31; H151 5.91 8.12 20.62; H152 7.02 9.17 21.51; N153 0.80 10.86 20.57; H154 2.99 13.10 20.40; H155 1.10 11.78 20.27; H156 0.25 10.98 21.41; N157 3.69 12.52 20.87; H158 5.30 9.16 21.93; H159 4.50 13.09 21.08; H160 3.27 12.26 21.76"}, "notes_on_the_results": {"doubts": ["The path's start lies 0.50 eV above the adsorbed complex. No path up to it was converged, so a higher saddle may lie there. Or a much easier way may start from that complex."]}, "run_times": ["search for the lowest product with the learned potential PET-MAD and D3(BJ), 2 runs (157 to 160 atoms): 572 to 899 s each on 16 vCPUs (AMD EPYC).", "first guesses at the step's saddles with the learned potential PET-MAD and D3(BJ), 2 runs (157 to 160 atoms): 534 to 606 s each on 16 vCPUs (AMD EPYC).", "relaxations with a learned potential, and not DFT, 3 runs (151 to 160 atoms): 38 to 67 s each on one shared H100.", "checks of the proposed structures with the learned potential PET-MAD and D3(BJ), 3 runs (157 to 160 atoms): 57 to 2,645 s each on 8 vCPUs (AMD EPYC, Intel Xeon).", "r²SCAN+rVV10 relaxation in our DFT code, with the learned potential PET-MAD choosing the steps, 17 runs (144 to 160 atoms): 26 to 186 s each on 16 vCPUs (AMD EPYC, Intel Xeon).", "r²SCAN+rVV10 single point in our DFT code, with a search for lower electronic states, 20 runs (144 to 160 atoms): 31 to 164 s each on 16 vCPUs (AMD EPYC, AMD EPYC 9755, Intel Xeon).", "r²SCAN+rVV10 relaxation of a molecule in our DFT code, with the learned potential PET-MAD choosing the steps, 5 runs (4 to 13 atoms): 14 to 53 s each on 8 vCPUs (AMD EPYC, Intel Xeon).", "r²SCAN+rVV10 single point of a molecule in our DFT code, with a search for lower electronic states, 5 runs (4 to 13 atoms): 14 to 51 s each on 8 vCPUs (AMD EPYC, Intel Xeon).", "search for the step's paths with the learned potential PET-MAD and D3(BJ) (160 atoms): 16,965 s on 16 vCPUs (AMD EPYC).", "searches for saddles and their ends with a learned potential, and not DFT, 3 runs (160 atoms): 36 to 644 s each on one shared H100.", "turning groups about their bonds, with no energies: 4 s on 4 vCPUs (AMD EPYC).", "r²SCAN+rVV10 search for saddles and their ends in our DFT code, with the learned potential PET-MAD choosing the steps (160 atoms): 1,289 s on 16 vCPUs (Intel Xeon).", "rev-vdW-DF2 single point in our DFT code, with a search for lower electronic states, 2 runs (151 to 152 atoms): 50 to 56 s each on 16 vCPUs (AMD EPYC 9755, Intel Xeon).", "RPBE single point in our DFT code, with a search for lower electronic states, 2 runs (151 to 152 atoms): 19 to 32 s each on 16 vCPUs (AMD EPYC).", "HSE06-D3(BJ) single point in our DFT code, with a search for lower electronic states, 2 runs (151 to 152 atoms): 14 to 18 s each on one H100.", "ωB97M-V single point in our DFT code, with a search for lower electronic states, 2 runs (151 to 152 atoms): 25 to 28 s each on one H100.", "rev-vdW-DF2 single point of a molecule in our DFT code, with a search for lower electronic states, 3 runs (4 to 5 atoms): 11 to 40 s each on 8 vCPUs (AMD EPYC, Intel Xeon).", "RPBE single point of a molecule in our DFT code, with a search for lower electronic states, 3 runs (4 to 5 atoms): 7 to 21 s each on 8 vCPUs (AMD EPYC, Intel Xeon).", "HSE06-D3(BJ) single point of a molecule in our DFT code, with a search for lower electronic states, 3 runs (4 to 5 atoms): 15 to 36 s each on 8 vCPUs (AMD EPYC, Intel Xeon).", "ωB97M-V single point of a molecule in our DFT code, with a search for lower electronic states, 3 runs (4 to 5 atoms): 38 to 97 s each on 8 vCPUs (AMD EPYC, Intel Xeon).", "rev-vdW-DF2 single points on 4 structures in our DFT code, with a search for lower electronic states (160 atoms): 190 s on 16 vCPUs (AMD EPYC).", "RPBE single points on 4 structures in our DFT code, with a search for lower electronic states (160 atoms): 87 s on 16 vCPUs (AMD EPYC).", "HSE06-D3(BJ) single points on 4 structures in our DFT code, with a search for lower electronic states (160 atoms): 48 s on one H100.", "ωB97M-V single points on 4 structures in our DFT code, with a search for lower electronic states (160 atoms): 109 s on one H100.", "r²SCAN+rVV10 force constants by finite differences in our DFT code, 5 runs (151 to 160 atoms): 476 to 1,208 s each on 16 vCPUs (AMD EPYC, Intel Xeon).", "r²SCAN+rVV10 force constants by finite differences in our DFT code, 3 runs (4 to 5 atoms): 47 to 182 s each on 8 vCPUs (AMD EPYC, Intel Xeon)."]}